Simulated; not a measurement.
{"material": "amorphous Dy₀.₈Hf₀.₂O₁.₆ on 4H-SiC", "family": "amorphous insulators on GaN and silicon carbide", "design": {"channel": "4H-SiC", "host": "Dy", "guest": "Hf", "share": 0.2, "nitrogen": 0}, "what": "one periodic stack of amorphous Dy₀.₈Hf₀.₂O₁.₆ and 4H-SiC(0001), with two interfaces", "formula": "Dy28Hf7C120H24O68Si120", "method": "Quenched from the melt with the learned potential PET-MAD, and partly relaxed in r²SCAN (our DFT code) with the channel's inner planes held. The barriers use this stack's line-up, HSE06 edges for the channel, and dielectric-dependent PBE0 edges for the vibrating glass. The channel is two mirrored halves, whose backs are capped with hydrogen and face each other across a gap.", "check_against_measurements": {"summary": "Barriers for holes were compared with 18 photoemission values from three groups, mostly of simple oxides on GaN. A change of insulator within one group's values was 0.63 eV off, against 1.03 eV for predicting no change, but among the metal oxides alone it was hardly better than predicting no change. Barriers for electrons failed the same check (1.6 eV off, no better than no change), and oxynitrides, the interface's own dipole and the other properties are unchecked.", "properties": {"barrier for holes": {"bar": "missed, with an error in a change of 0.63 eV, where 0.5 was allowed and predicting no change gives 1.03", "least_change_taken_as_resolved": "0.65 eV"}}, "failed": {"barrier for electrons": "an error in a change of 1.63 eV, against a bar of 0.50 and 1.60 for predicting no change"}}, "known_limit": "Against 12 measured cases on GaN and SiC, ten of this method's conduction edges were within about 0.8 eV, as often high as low. MgO's was about 3 eV too low, and that of an oxide of Al and Ti 1.5 eV too high. So a change in the barrier for electrons between insulators was no better than predicting none. Where our DFT code holds a lanthanide's 4f shell in the core, it uses pslibrary's PAW files with an added f projector. That projector was set by agreement with VASP, so a repeat in VASP isn't wholly independent.", "caveats": ["The learned potential treated Dy as Y. DFT has Dy with its 4f shell in the core, so the edges leave out any 4f levels.", "By our own rule, a cell is partly crystallised if its cations' strongest Bragg peak is over half a perfect crystal's. Glassy ones have 0.15 to 0.4 of it, and some lie between.", "The hybrid's gaps of these glasses can miss those of real films by about 2 eV either way. Silica's is 9.9 eV against a measured 8.9 (Afanas'ev and Stesmans, 2000), and MgO's barriers on GaN are 2.3 eV for holes and 0.1 for electrons, against a measured 1.2 and 2.8 (Supardan and colleagues, 2019)."], "caution": "Some of these results are doubtful; see the notes after them.", "quench_ps": 13.8, "partly_crystallised": false, "strongest_bragg_peak_of_the_cations": 0.406, "barriers_ev": {"electrons": -0.453, "holes": 2.826}, "r2scan_gap_at_one_k_point_ev": 2.197, "largest_force_left_ev_angstrom": 0.07, "structure_from_learned_potential": {"lattice_angstrom": [[9.228, 5.328, 0.0], [-9.228, 5.328, 0.0], [0.0, 0.0, 44.893]], "sites_fractional": [["Si", 0.002, 0.5019, 0.6124], ["Si", 0.1676, 0.8294, 0.6095], ["Si", 0.0017, 0.001, 0.6097], ["Si", 0.1686, 0.3363, 0.6106], ["Si", 0.341, 0.6639, 0.6098], ["Si", 0.3295, 0.1642, 0.6106], ["Si", 0.4957, 0.4903, 0.6098], ["Si", 0.6712, 0.8378, 0.609], ["Si", 0.5007, 0.9988, 0.6105], ["Si", 0.6644, 0.3313, 0.6125], ["Si", 0.8303, 0.6641, 0.6122], ["Si", 0.8371, 0.1679, 0.6111], ["C", 0.1704, 0.6638, 0.5969], ["C", 0.3336, 0.9984, 0.5967], ["C", 0.1663, 0.1676, 0.5961], ["C", 0.3346, 0.4977, 0.5953], ["C", 0.5025, 0.8344, 0.596], ["C", 0.4994, 0.3275, 0.5962], ["C", 0.6651, 0.6651, 0.5973], ["C", 0.8367, 0.0025, 0.5957], ["C", 0.6682, 0.1666, 0.5975], ["C", 0.8329, 0.4988, 0.5981], ["C", 0.9991, 0.8309, 0.5971], ["C", 0.0003, 0.3354, 0.5972], ["Si", 0.167, 0.6656, 0.5546], ["Si", 0.3335, 0.9999, 0.5545], ["Si", 0.1667, 0.1671, 0.5544], ["Si", 0.3333, 0.4994, 0.554], ["Si", 0.5002, 0.8336, 0.5541], ["Si", 0.5, 0.3321, 0.5545], ["Si", 0.6665, 0.6663, 0.5548], ["Si", 0.8341, 0.0008, 0.554], ["Si", 0.667, 0.1671, 0.5549], ["Si", 0.8331, 0.4996, 0.5553], ["Si", 0.9995, 0.8326, 0.5547], ["Si", 0.9997, 0.3339, 0.5549], ["C", 0.1667, 0.5, 0.5404], ["C", 0.3333, 0.8333, 0.5404], ["C", 0.1667, 1.0, 0.5404], ["C", 0.3333, 0.3333, 0.5404], ["C", 0.5, 0.6667, 0.5404], ["C", 0.5, 0.1667, 0.5404], ["C", 0.6667, 0.5, 0.5404], ["C", 0.8333, 0.8333, 0.5404], ["C", 0.6667, 1.0, 0.5404], ["C", 0.8333, 0.3333, 0.5404], ["C", 0.0, 0.6667, 0.5404], ["C", 0.0, 0.1667, 0.5404], ["Si", 0.1667, 0.5, 0.4983], ["Si", 0.3333, 0.8333, 0.4983], ["Si", 0.1667, 1.0, 0.4983], ["Si", 0.3333, 0.3333, 0.4983], ["Si", 0.5, 0.6667, 0.4983], ["Si", 0.5, 0.1667, 0.4983], ["Si", 0.6667, 0.5, 0.4983], ["Si", 0.8333, 0.8333, 0.4983], ["Si", 0.6667, 1.0, 0.4983], ["Si", 0.8333, 0.3333, 0.4983], ["Si", 0.0, 0.6667, 0.4983], ["Si", 0.0, 0.1667, 0.4983], ["C", 0.1667, 0.6667, 0.4842], ["C", 0.3333, 0.0, 0.4842], ["C", 0.1667, 0.1667, 0.4842], ["C", 0.3333, 0.5, 0.4842], ["C", 0.5, 0.8333, 0.4842], ["C", 0.5, 0.3333, 0.4842], ["C", 0.6667, 0.6667, 0.4842], ["C", 0.8333, 0.0, 0.4842], ["C", 0.6667, 0.1667, 0.4842], ["C", 0.8333, 0.5, 0.4842], ["C", 0.0, 0.8333, 0.4842], ["C", 0.0, 0.3333, 0.4842], ["Si", 0.1667, 0.6667, 0.4422], ["Si", 0.3333, 0.0, 0.4422], ["Si", 0.1667, 0.1667, 0.4422], ["Si", 0.3333, 0.5, 0.4422], ["Si", 0.5, 0.8333, 0.4422], ["Si", 0.5, 0.3333, 0.4422], ["Si", 0.6667, 0.6667, 0.4422], ["Si", 0.8333, 0.0, 0.4422], ["Si", 0.6667, 0.1667, 0.4422], ["Si", 0.8333, 0.5, 0.4422], ["Si", 0.0, 0.8333, 0.4422], ["Si", 0.0, 0.3333, 0.4422], ["C", 1.0, 0.5, 0.4283], ["C", 0.1667, 0.8333, 0.4283], ["C", 0.0, 0.0, 0.4283], ["C", 0.1667, 0.3333, 0.4283], ["C", 0.3333, 0.6667, 0.4283], ["C", 0.3333, 0.1667, 0.4283], ["C", 0.5, 0.5, 0.4283], ["C", 0.6667, 0.8333, 0.4283], ["C", 0.5, 1.0, 0.4283], ["C", 0.6667, 0.3333, 0.4283], ["C", 0.8333, 0.6667, 0.4283], ["C", 0.8333, 0.1667, 0.4283], ["Si", 1.0, 0.5, 0.3861], ["Si", 0.1667, 0.8333, 0.3861], ["Si", 0.0, 0.0, 0.3861], ["Si", 0.1667, 0.3333, 0.3861], ["Si", 0.3333, 0.6667, 0.3861], ["Si", 0.3333, 0.1667, 0.3861], ["Si", 0.5, 0.5, 0.3861], ["Si", 0.6667, 0.8333, 0.3861], ["Si", 0.5, 1.0, 0.3861], ["Si", 0.6667, 0.3333, 0.3861], ["Si", 0.8333, 0.6667, 0.3861], ["Si", 0.8333, 0.1667, 0.3861], ["C", 0.1667, 0.6667, 0.372], ["C", 0.3333, 0.0, 0.372], ["C", 0.1667, 0.1667, 0.372], ["C", 0.3333, 0.5, 0.372], ["C", 0.5, 0.8333, 0.372], ["C", 0.5, 0.3333, 0.372], ["C", 0.6667, 0.6667, 0.372], ["C", 0.8333, 0.0, 0.372], ["C", 0.6667, 0.1667, 0.372], ["C", 0.8333, 0.5, 0.372], ["C", 0.0, 0.8333, 0.372], ["C", 0.0, 0.3333, 0.372], ["H", 0.1667, 0.6667, 0.3482], ["H", 0.3333, 0.0, 0.3482], ["H", 0.1667, 0.1667, 0.3482], ["H", 0.3333, 0.5, 0.3482], ["H", 0.5, 0.8333, 0.3482], ["H", 0.5, 0.3333, 0.3482], ["H", 0.6667, 0.6667, 0.3482], ["H", 0.8333, 0.0, 0.3482], ["H", 0.6667, 0.1667, 0.3482], ["H", 0.8333, 0.5, 0.3482], ["H", 0.0, 0.8333, 0.3482], ["H", 0.0, 0.3333, 0.3482], ["Si", 0.0063, 0.5069, 0.0001], ["Si", 0.1716, 0.8389, 0.999], ["Si", 0.997, 0.9987, 1.0], ["Si", 0.1654, 0.3335, 0.0014], ["Si", 0.3379, 0.6719, 0.0002], ["Si", 0.3314, 0.1675, 1.0], ["Si", 0.4966, 0.5002, 0.9992], ["Si", 0.6697, 0.8341, 0.0005], ["Si", 0.5063, 0.0002, 0.9991], ["Si", 0.6655, 0.3346, 0.9993], ["Si", 0.8362, 0.6697, 0.9989], ["Si", 0.8369, 0.1746, 0.9991], ["C", 0.1702, 0.672, 0.014], ["C", 0.3387, 0.0035, 0.0131], ["C", 0.1655, 0.1662, 0.0143], ["C", 0.3327, 0.5013, 0.0142], ["C", 0.5041, 0.8358, 0.0143], ["C", 0.4994, 0.3345, 0.0133], ["C", 0.6676, 0.6657, 0.0135], ["C", 0.8336, 0.0048, 0.0137], ["C", 0.6686, 0.1699, 0.0135], ["C", 0.8347, 0.5014, 0.0127], ["C", 0.0017, 0.8343, 0.0137], ["C", 0.0014, 0.338, 0.0142], ["Si", 0.1672, 0.6676, 0.0559], ["Si", 0.3344, 0.0005, 0.0556], ["Si", 0.1665, 0.1663, 0.0562], ["Si", 0.3334, 0.5003, 0.0561], ["Si", 0.5007, 0.8339, 0.0561], ["Si", 0.4999, 0.3335, 0.0557], ["Si", 0.6669, 0.6663, 0.0557], ["Si", 0.8333, 0.0011, 0.0558], ["Si", 0.6669, 0.1671, 0.0558], ["Si", 0.8335, 0.5003, 0.0556], ["Si", 0.0002, 0.8332, 0.0557], ["Si", 0.9999, 0.3341, 0.0562], ["C", 0.1667, 0.5, 0.07], ["C", 0.3333, 0.8333, 0.07], ["C", 0.1667, 1.0, 0.07], ["C", 0.3333, 0.3333, 0.07], ["C", 0.5, 0.6667, 0.07], ["C", 0.5, 0.1667, 0.07], ["C", 0.6667, 0.5, 0.07], ["C", 0.8333, 0.8333, 0.07], ["C", 0.6667, 1.0, 0.07], ["C", 0.8333, 0.3333, 0.07], ["C", 0.0, 0.6667, 0.07], ["C", 0.0, 0.1667, 0.07], ["Si", 0.1667, 0.5, 0.1122], ["Si", 0.3333, 0.8333, 0.1122], ["Si", 0.1667, 1.0, 0.1122], ["Si", 0.3333, 0.3333, 0.1122], ["Si", 0.5, 0.6667, 0.1122], ["Si", 0.5, 0.1667, 0.1122], ["Si", 0.6667, 0.5, 0.1122], ["Si", 0.8333, 0.8333, 0.1122], ["Si", 0.6667, 1.0, 0.1122], ["Si", 0.8333, 0.3333, 0.1122], ["Si", 0.0, 0.6667, 0.1122], ["Si", 0.0, 0.1667, 0.1122], ["C", 0.1667, 0.6667, 0.1262], ["C", 0.3333, 0.0, 0.1262], ["C", 0.1667, 0.1667, 0.1262], ["C", 0.3333, 0.5, 0.1262], ["C", 0.5, 0.8333, 0.1262], ["C", 0.5, 0.3333, 0.1262], ["C", 0.6667, 0.6667, 0.1262], ["C", 0.8333, 0.0, 0.1262], ["C", 0.6667, 0.1667, 0.1262], ["C", 0.8333, 0.5, 0.1262], ["C", 0.0, 0.8333, 0.1262], ["C", 0.0, 0.3333, 0.1262], ["Si", 0.1667, 0.6667, 0.1683], ["Si", 0.3333, 0.0, 0.1683], ["Si", 0.1667, 0.1667, 0.1683], ["Si", 0.3333, 0.5, 0.1683], ["Si", 0.5, 0.8333, 0.1683], ["Si", 0.5, 0.3333, 0.1683], ["Si", 0.6667, 0.6667, 0.1683], ["Si", 0.8333, 0.0, 0.1683], ["Si", 0.6667, 0.1667, 0.1683], ["Si", 0.8333, 0.5, 0.1683], ["Si", 0.0, 0.8333, 0.1683], ["Si", 0.0, 0.3333, 0.1683], ["C", 1.0, 0.5, 0.1822], ["C", 0.1667, 0.8333, 0.1822], ["C", 0.0, 0.0, 0.1822], ["C", 0.1667, 0.3333, 0.1822], ["C", 0.3333, 0.6667, 0.1822], ["C", 0.3333, 0.1667, 0.1822], ["C", 0.5, 0.5, 0.1822], ["C", 0.6667, 0.8333, 0.1822], ["C", 0.5, 1.0, 0.1822], ["C", 0.6667, 0.3333, 0.1822], ["C", 0.8333, 0.6667, 0.1822], ["C", 0.8333, 0.1667, 0.1822], ["Si", 1.0, 0.5, 0.2243], ["Si", 0.1667, 0.8333, 0.2243], ["Si", 0.0, 0.0, 0.2243], ["Si", 0.1667, 0.3333, 0.2243], ["Si", 0.3333, 0.6667, 0.2243], ["Si", 0.3333, 0.1667, 0.2243], ["Si", 0.5, 0.5, 0.2243], ["Si", 0.6667, 0.8333, 0.2243], ["Si", 0.5, 1.0, 0.2243], ["Si", 0.6667, 0.3333, 0.2243], ["Si", 0.8333, 0.6667, 0.2243], ["Si", 0.8333, 0.1667, 0.2243], ["C", 0.1667, 0.6667, 0.2384], ["C", 0.3333, 0.0, 0.2384], ["C", 0.1667, 0.1667, 0.2384], ["C", 0.3333, 0.5, 0.2384], ["C", 0.5, 0.8333, 0.2384], ["C", 0.5, 0.3333, 0.2384], ["C", 0.6667, 0.6667, 0.2384], ["C", 0.8333, 0.0, 0.2384], ["C", 0.6667, 0.1667, 0.2384], ["C", 0.8333, 0.5, 0.2384], ["C", 0.0, 0.8333, 0.2384], ["C", 0.0, 0.3333, 0.2384], ["H", 0.1667, 0.6667, 0.2622], ["H", 0.3333, 0.0, 0.2622], ["H", 0.1667, 0.1667, 0.2622], ["H", 0.3333, 0.5, 0.2622], ["H", 0.5, 0.8333, 0.2622], ["H", 0.5, 0.3333, 0.2622], ["H", 0.6667, 0.6667, 0.2622], ["H", 0.8333, 0.0, 0.2622], ["H", 0.6667, 0.1667, 0.2622], ["H", 0.8333, 0.5, 0.2622], ["H", 0.0, 0.8333, 0.2622], ["H", 0.0, 0.3333, 0.2622], ["Hf", 0.2336, 0.9685, 0.7379], ["O", 0.2504, 0.884, 0.6997], ["Dy", 0.3721, 0.3597, 0.7404], ["O", 0.5034, 0.9665, 0.851], ["O", 0.4052, 0.1656, 0.7297], ["O", 0.9295, 0.0471, 0.9043], ["Dy", 0.4447, 0.9317, 0.8008], ["O", 0.0774, 0.8756, 0.892], ["O", 0.4855, 0.4723, 0.6455], ["O", 0.0668, 0.5273, 0.7111], ["Dy", 0.5608, 0.6534, 0.6713], ["Dy", 0.3972, 0.5272, 0.8026], ["O", 0.7532, 0.8134, 0.754], ["O", 0.8407, 0.193, 0.9623], ["Dy", 0.7198, 0.9988, 0.9318], ["Dy", 0.831, 0.4585, 0.6832], ["O", 0.3152, 0.5215, 0.8487], ["O", 0.2102, 0.7416, 0.8376], ["O", 0.9039, 0.243, 0.7535], ["Hf", 0.9781, 0.9621, 0.8706], ["O", 0.5836, 0.8018, 0.9069], ["Dy", 0.6749, 0.1966, 0.7452], ["O", 0.8392, 0.6698, 0.9618], ["Dy", 0.0515, 0.1821, 0.6777], ["O", 0.5485, 0.4735, 0.7718], ["O", 0.6602, 0.1673, 0.697], ["Dy", 0.5285, 0.7693, 0.7443], ["O", 0.8064, 0.555, 0.9068], ["O", 0.533, 0.7723, 0.8023], ["O", 0.0166, 0.5158, 0.9628], ["Dy", 0.906, 0.2513, 0.804], ["O", 0.5523, 0.5666, 0.7167], ["O", 0.2444, 0.3511, 0.9072], ["O", 0.6766, 0.8297, 0.9642], ["O", 0.8406, 0.0359, 0.7023], ["O", 0.3237, 0.5522, 0.7547], ["O", 0.6105, 0.5824, 0.827], ["Hf", 0.7373, 0.6064, 0.7402], ["O", 0.6046, 0.3594, 0.8534], ["O", 0.0082, 0.515, 0.6495], ["Dy", 0.0944, 0.5189, 0.8573], ["O", 0.9883, 0.9955, 0.9641], ["O", 0.1653, 0.8172, 0.6459], ["O", 0.5196, 0.8162, 0.6972], ["O", 0.1767, 0.8458, 0.9627], ["O", 0.3185, 0.1544, 0.6468], ["Dy", 0.6444, 0.6468, 0.934], ["O", 0.2527, 0.2919, 0.7884], ["O", 0.9013, 0.2962, 0.851], ["O", 0.6824, 0.2201, 0.8], ["O", 0.5072, 0.9998, 0.6476], ["Hf", 0.1023, 0.4387, 0.7457], ["O", 0.8827, 0.5605, 0.8375], ["Dy", 0.6781, 0.4318, 0.8047], ["Dy", 0.0587, 0.7081, 0.801], ["O", 0.5547, 0.5504, 0.8878], ["O", 0.1543, 0.3258, 0.9647], ["O", 0.1675, 0.3427, 0.6464], ["Dy", 0.6646, 0.1928, 0.8606], ["O", 0.1461, 0.2943, 0.7242], ["Hf", 0.6786, 0.0069, 0.6762], ["Dy", 0.0178, 0.8476, 0.6756], ["O", 0.6788, 0.8542, 0.6457], ["Dy", 0.3689, 0.3384, 0.8727], ["Dy", 0.1385, 0.1539, 0.935], ["Hf", 0.1559, 0.0909, 0.8073], ["O", 0.0981, 0.9853, 0.7675], ["O", 0.659, 0.3287, 0.9619], ["O", 0.8252, 0.6636, 0.6491], ["O", 0.8779, 0.6729, 0.7066], ["Dy", 0.279, 0.955, 0.86], ["O", 0.2446, 0.8351, 0.7693], ["O", 0.7295, 0.4161, 0.7323], ["O", 0.5463, 0.9724, 0.7571], ["O", 0.93, 0.0569, 0.7998], ["O", 0.0603, 0.4824, 0.7898], ["O", 0.7782, 0.7996, 0.8587], ["O", 0.3623, 0.6624, 0.6462], ["Dy", 0.9476, 0.0468, 0.7448], ["O", 0.3229, 0.1668, 0.9629], ["O", 0.3265, 0.0594, 0.8159], ["O", 0.8418, 0.1594, 0.648], ["Dy", 0.224, 0.5098, 0.9353], ["O", 0.0023, 0.0029, 0.6464], ["Hf", 0.7379, 0.5731, 0.866], ["Dy", 0.5342, 0.7328, 0.8628], ["Dy", 0.0254, 0.7173, 0.9306], ["O", 0.3439, 0.6773, 0.9644], ["O", 0.5233, 0.0022, 0.9624], ["Dy", 0.2209, 0.6858, 0.6764], ["O", 0.4873, 0.4986, 0.9628], ["O", 0.6584, 0.3273, 0.6495], ["O", 0.0789, 0.551, 0.9049], ["O", 0.8398, 0.6413, 0.7812], ["O", 0.6815, 0.176, 0.9089], ["O", 0.3807, 0.1419, 0.8927], ["O", 0.0201, 0.8802, 0.8265], ["Dy", 0.449, 0.1289, 0.6777], ["Dy", 0.4784, 0.1425, 0.9359], ["O", 0.0928, 0.0171, 0.7101], ["Dy", 0.8401, 0.3727, 0.9325], ["Dy", 0.7853, 0.804, 0.8046], ["O", 0.1564, 0.1393, 0.8527]]}, "structure_after_r2scan": {"lattice_angstrom": [[9.228, 5.328, 0.0], [-9.228, 5.328, 0.0], [0.0, 0.0, 44.893]], "sites_fractional": [["Si", 0.0007, 0.5007, 0.6124], ["Si", 0.1665, 0.83, 0.6096], ["Si", 0.0004, 0.0015, 0.6096], ["Si", 0.1682, 0.3353, 0.6107], ["Si", 0.3374, 0.6624, 0.6096], ["Si", 0.3284, 0.1643, 0.6103], ["Si", 0.4974, 0.4913, 0.6097], ["Si", 0.6687, 0.8347, 0.6094], ["Si", 0.4982, 0.9979, 0.6102], ["Si", 0.6623, 0.3296, 0.6123], ["Si", 0.8319, 0.6634, 0.6118], ["Si", 0.8344, 0.1662, 0.6111], ["C", 0.1684, 0.6638, 0.597], ["C", 0.3322, 0.9981, 0.5966], ["C", 0.1652, 0.1671, 0.596], ["C", 0.3343, 0.4973, 0.5956], ["C", 0.5007, 0.8329, 0.5963], ["C", 0.4985, 0.3275, 0.5961], ["C", 0.6662, 0.6649, 0.5973], ["C", 0.834, 0.0005, 0.5961], ["C", 0.6666, 0.1653, 0.5976], ["C", 0.8318, 0.4971, 0.5981], ["C", 0.9988, 0.8316, 0.5971], ["C", 0.9992, 0.334, 0.5976], ["Si", 0.1668, 0.6656, 0.5546], ["Si", 0.3333, 0.9998, 0.5544], ["Si", 0.1665, 0.1671, 0.5543], ["Si", 0.3333, 0.4992, 0.5541], ["Si", 0.5, 0.8333, 0.5542], ["Si", 0.4998, 0.332, 0.5544], ["Si", 0.6668, 0.6663, 0.5547], ["Si", 0.8335, 0.0004, 0.5542], ["Si", 0.6668, 0.1668, 0.5549], ["Si", 0.8328, 0.4991, 0.5552], ["Si", 0.9995, 0.8328, 0.5546], ["Si", 0.9995, 0.3336, 0.555], ["C", 0.1667, 0.5, 0.5404], ["C", 0.3333, 0.8333, 0.5404], ["C", 0.1667, 1.0, 0.5404], ["C", 0.3333, 0.3333, 0.5404], ["C", 0.5, 0.6667, 0.5404], ["C", 0.5, 0.1667, 0.5404], ["C", 0.6667, 0.5, 0.5404], ["C", 0.8333, 0.8333, 0.5404], ["C", 0.6667, 1.0, 0.5404], ["C", 0.8333, 0.3333, 0.5404], ["C", 0.0, 0.6667, 0.5404], ["C", 0.0, 0.1667, 0.5404], ["Si", 0.1667, 0.5, 0.4983], ["Si", 0.3333, 0.8333, 0.4983], ["Si", 0.1667, 1.0, 0.4983], ["Si", 0.3333, 0.3333, 0.4983], ["Si", 0.5, 0.6667, 0.4983], ["Si", 0.5, 0.1667, 0.4983], ["Si", 0.6667, 0.5, 0.4983], ["Si", 0.8333, 0.8333, 0.4983], ["Si", 0.6667, 1.0, 0.4983], ["Si", 0.8333, 0.3333, 0.4983], ["Si", 0.0, 0.6667, 0.4983], ["Si", 0.0, 0.1667, 0.4983], ["C", 0.1667, 0.6667, 0.4842], ["C", 0.3333, 0.0, 0.4842], ["C", 0.1667, 0.1667, 0.4842], ["C", 0.3333, 0.5, 0.4842], ["C", 0.5, 0.8333, 0.4842], ["C", 0.5, 0.3333, 0.4842], ["C", 0.6667, 0.6667, 0.4842], ["C", 0.8333, 0.0, 0.4842], ["C", 0.6667, 0.1667, 0.4842], ["C", 0.8333, 0.5, 0.4842], ["C", 0.0, 0.8333, 0.4842], ["C", 0.0, 0.3333, 0.4842], ["Si", 0.1667, 0.6667, 0.4422], ["Si", 0.3333, 0.0, 0.4422], ["Si", 0.1667, 0.1667, 0.4422], ["Si", 0.3333, 0.5, 0.4422], ["Si", 0.5, 0.8333, 0.4422], ["Si", 0.5, 0.3333, 0.4422], ["Si", 0.6667, 0.6667, 0.4422], ["Si", 0.8333, 0.0, 0.4422], ["Si", 0.6667, 0.1667, 0.4422], ["Si", 0.8333, 0.5, 0.4422], ["Si", 0.0, 0.8333, 0.4422], ["Si", 0.0, 0.3333, 0.4422], ["C", 1.0, 0.5, 0.4283], ["C", 0.1667, 0.8333, 0.4283], ["C", 0.0, 0.0, 0.4283], ["C", 0.1667, 0.3333, 0.4283], ["C", 0.3333, 0.6667, 0.4283], ["C", 0.3333, 0.1667, 0.4283], ["C", 0.5, 0.5, 0.4283], ["C", 0.6667, 0.8333, 0.4283], ["C", 0.5, 1.0, 0.4283], ["C", 0.6667, 0.3333, 0.4283], ["C", 0.8333, 0.6667, 0.4283], ["C", 0.8333, 0.1667, 0.4283], ["Si", 1.0, 0.5, 0.3861], ["Si", 0.1667, 0.8333, 0.3861], ["Si", 0.0, 0.0, 0.3861], ["Si", 0.1667, 0.3333, 0.3861], ["Si", 0.3333, 0.6667, 0.3861], ["Si", 0.3333, 0.1667, 0.3861], ["Si", 0.5, 0.5, 0.3861], ["Si", 0.6667, 0.8333, 0.3861], ["Si", 0.5, 1.0, 0.3861], ["Si", 0.6667, 0.3333, 0.3861], ["Si", 0.8333, 0.6667, 0.3861], ["Si", 0.8333, 0.1667, 0.3861], ["C", 0.1667, 0.6667, 0.372], ["C", 0.3333, 0.0, 0.372], ["C", 0.1667, 0.1667, 0.372], ["C", 0.3333, 0.5, 0.372], ["C", 0.5, 0.8333, 0.372], ["C", 0.5, 0.3333, 0.372], ["C", 0.6667, 0.6667, 0.372], ["C", 0.8333, 0.0, 0.372], ["C", 0.6667, 0.1667, 0.372], ["C", 0.8333, 0.5, 0.372], ["C", 0.0, 0.8333, 0.372], ["C", 0.0, 0.3333, 0.372], ["H", 0.1667, 0.6667, 0.3482], ["H", 0.3333, 0.0, 0.3482], ["H", 0.1667, 0.1667, 0.3482], ["H", 0.3333, 0.5, 0.3482], ["H", 0.5, 0.8333, 0.3482], ["H", 0.5, 0.3333, 0.3482], ["H", 0.6667, 0.6667, 0.3482], ["H", 0.8333, 0.0, 0.3482], ["H", 0.6667, 0.1667, 0.3482], ["H", 0.8333, 0.5, 0.3482], ["H", 0.0, 0.8333, 0.3482], ["H", 0.0, 0.3333, 0.3482], ["Si", 0.004, 0.505, 0.0004], ["Si", 0.1697, 0.8367, 0.9989], ["Si", 0.9969, 0.9982, 0.9996], ["Si", 0.1646, 0.3321, 0.0013], ["Si", 0.3369, 0.6696, 1.0], ["Si", 0.3295, 0.1671, 0.0007], ["Si", 0.4958, 0.4986, 0.9996], ["Si", 0.6684, 0.8342, 0.0004], ["Si", 0.5037, 0.9993, 0.9992], ["Si", 0.6625, 0.3328, 0.9999], ["Si", 0.8335, 0.6685, 0.9992], ["Si", 0.8353, 0.1741, 0.999], ["C", 0.1692, 0.6704, 0.0138], ["C", 0.3363, 0.002, 0.013], ["C", 0.1638, 0.1652, 0.0144], ["C", 0.3319, 0.4999, 0.0142], ["C", 0.5024, 0.8348, 0.0141], ["C", 0.4979, 0.3335, 0.0138], ["C", 0.6662, 0.6659, 0.0135], ["C", 0.8333, 0.0043, 0.0133], ["C", 0.6669, 0.1686, 0.0135], ["C", 0.8327, 0.5003, 0.0127], ["C", 0.0004, 0.8334, 0.0134], ["C", 0.0004, 0.3368, 0.0141], ["Si", 0.1671, 0.6674, 0.0558], ["Si", 0.334, 0.0001, 0.0556], ["Si", 0.166, 0.1661, 0.0562], ["Si", 0.3331, 0.5, 0.0561], ["Si", 0.5004, 0.8337, 0.056], ["Si", 0.4996, 0.3333, 0.056], ["Si", 0.6666, 0.6664, 0.0558], ["Si", 0.8333, 0.0011, 0.0556], ["Si", 0.6666, 0.1667, 0.0558], ["Si", 0.8331, 0.5, 0.0556], ["Si", 0.0, 0.8331, 0.0556], ["Si", 0.9997, 0.3338, 0.0561], ["C", 0.1667, 0.5, 0.07], ["C", 0.3333, 0.8333, 0.07], ["C", 0.1667, 1.0, 0.07], ["C", 0.3333, 0.3333, 0.07], ["C", 0.5, 0.6667, 0.07], ["C", 0.5, 0.1667, 0.07], ["C", 0.6667, 0.5, 0.07], ["C", 0.8333, 0.8333, 0.07], ["C", 0.6667, 1.0, 0.07], ["C", 0.8333, 0.3333, 0.07], ["C", 0.0, 0.6667, 0.07], ["C", 0.0, 0.1667, 0.07], ["Si", 0.1667, 0.5, 0.1122], ["Si", 0.3333, 0.8333, 0.1122], ["Si", 0.1667, 1.0, 0.1122], ["Si", 0.3333, 0.3333, 0.1122], ["Si", 0.5, 0.6667, 0.1122], ["Si", 0.5, 0.1667, 0.1122], ["Si", 0.6667, 0.5, 0.1122], ["Si", 0.8333, 0.8333, 0.1122], ["Si", 0.6667, 1.0, 0.1122], ["Si", 0.8333, 0.3333, 0.1122], ["Si", 0.0, 0.6667, 0.1122], ["Si", 0.0, 0.1667, 0.1122], ["C", 0.1667, 0.6667, 0.1262], ["C", 0.3333, 0.0, 0.1262], ["C", 0.1667, 0.1667, 0.1262], ["C", 0.3333, 0.5, 0.1262], ["C", 0.5, 0.8333, 0.1262], ["C", 0.5, 0.3333, 0.1262], ["C", 0.6667, 0.6667, 0.1262], ["C", 0.8333, 0.0, 0.1262], ["C", 0.6667, 0.1667, 0.1262], ["C", 0.8333, 0.5, 0.1262], ["C", 0.0, 0.8333, 0.1262], ["C", 0.0, 0.3333, 0.1262], ["Si", 0.1667, 0.6667, 0.1683], ["Si", 0.3333, 0.0, 0.1683], ["Si", 0.1667, 0.1667, 0.1683], ["Si", 0.3333, 0.5, 0.1683], ["Si", 0.5, 0.8333, 0.1683], ["Si", 0.5, 0.3333, 0.1683], ["Si", 0.6667, 0.6667, 0.1683], ["Si", 0.8333, 0.0, 0.1683], ["Si", 0.6667, 0.1667, 0.1683], ["Si", 0.8333, 0.5, 0.1683], ["Si", 0.0, 0.8333, 0.1683], ["Si", 0.0, 0.3333, 0.1683], ["C", 1.0, 0.5, 0.1822], ["C", 0.1667, 0.8333, 0.1822], ["C", 0.0, 0.0, 0.1822], ["C", 0.1667, 0.3333, 0.1822], ["C", 0.3333, 0.6667, 0.1822], ["C", 0.3333, 0.1667, 0.1822], ["C", 0.5, 0.5, 0.1822], ["C", 0.6667, 0.8333, 0.1822], ["C", 0.5, 1.0, 0.1822], ["C", 0.6667, 0.3333, 0.1822], ["C", 0.8333, 0.6667, 0.1822], ["C", 0.8333, 0.1667, 0.1822], ["Si", 1.0, 0.5, 0.2243], ["Si", 0.1667, 0.8333, 0.2243], ["Si", 0.0, 0.0, 0.2243], ["Si", 0.1667, 0.3333, 0.2243], ["Si", 0.3333, 0.6667, 0.2243], ["Si", 0.3333, 0.1667, 0.2243], ["Si", 0.5, 0.5, 0.2243], ["Si", 0.6667, 0.8333, 0.2243], ["Si", 0.5, 1.0, 0.2243], ["Si", 0.6667, 0.3333, 0.2243], ["Si", 0.8333, 0.6667, 0.2243], ["Si", 0.8333, 0.1667, 0.2243], ["C", 0.1667, 0.6667, 0.2384], ["C", 0.3333, 0.0, 0.2384], ["C", 0.1667, 0.1667, 0.2384], ["C", 0.3333, 0.5, 0.2384], ["C", 0.5, 0.8333, 0.2384], ["C", 0.5, 0.3333, 0.2384], ["C", 0.6667, 0.6667, 0.2384], ["C", 0.8333, 0.0, 0.2384], ["C", 0.6667, 0.1667, 0.2384], ["C", 0.8333, 0.5, 0.2384], ["C", 0.0, 0.8333, 0.2384], ["C", 0.0, 0.3333, 0.2384], ["H", 0.1667, 0.6667, 0.2622], ["H", 0.3333, 0.0, 0.2622], ["H", 0.1667, 0.1667, 0.2622], ["H", 0.3333, 0.5, 0.2622], ["H", 0.5, 0.8333, 0.2622], ["H", 0.5, 0.3333, 0.2622], ["H", 0.6667, 0.6667, 0.2622], ["H", 0.8333, 0.0, 0.2622], ["H", 0.6667, 0.1667, 0.2622], ["H", 0.8333, 0.5, 0.2622], ["H", 0.0, 0.8333, 0.2622], ["H", 0.0, 0.3333, 0.2622], ["Hf", 0.2219, 0.9724, 0.7381], ["O", 0.2401, 0.8903, 0.7], ["Dy", 0.3538, 0.3587, 0.7406], ["O", 0.486, 0.9815, 0.8515], ["O", 0.3968, 0.1672, 0.7319], ["O", 0.9157, 0.0435, 0.9047], ["Dy", 0.4261, 0.9316, 0.8018], ["O", 0.0606, 0.8731, 0.8918], ["O", 0.4949, 0.4778, 0.6455], ["O", 0.0568, 0.5399, 0.7111], ["Dy", 0.5321, 0.6485, 0.672], ["Dy", 0.3815, 0.5282, 0.8025], ["O", 0.7334, 0.8142, 0.7544], ["O", 0.8362, 0.1944, 0.962], ["Dy", 0.7096, 0.9995, 0.932], ["Dy", 0.8237, 0.4809, 0.68], ["O", 0.2968, 0.5206, 0.8486], ["O", 0.195, 0.7489, 0.8377], ["O", 0.8884, 0.2475, 0.7523], ["Hf", 0.9608, 0.959, 0.8709], ["O", 0.5703, 0.8034, 0.9067], ["Dy", 0.6583, 0.2021, 0.7447], ["O", 0.832, 0.6671, 0.9621], ["Dy", 0.0371, 0.1839, 0.6773], ["O", 0.5291, 0.4703, 0.7725], ["O", 0.6432, 0.1516, 0.6982], ["Dy", 0.5106, 0.7735, 0.7446], ["O", 0.7885, 0.5544, 0.9073], ["O", 0.5172, 0.7733, 0.8038], ["O", 0.0113, 0.5122, 0.9629], ["Dy", 0.8946, 0.2576, 0.8028], ["O", 0.5301, 0.5668, 0.7176], ["O", 0.2177, 0.353, 0.9063], ["O", 0.6754, 0.8322, 0.9639], ["O", 0.8258, 0.0239, 0.7019], ["O", 0.3075, 0.5551, 0.7553], ["O", 0.5904, 0.5796, 0.8276], ["Hf", 0.7189, 0.6074, 0.7395], ["O", 0.5872, 0.3556, 0.8544], ["O", 0.0069, 0.5158, 0.6496], ["Dy", 0.0824, 0.5243, 0.8577], ["O", 0.9927, 0.9949, 0.9635], ["O", 0.1628, 0.8207, 0.6462], ["O", 0.4961, 0.8162, 0.6975], ["O", 0.1737, 0.8403, 0.9624], ["O", 0.3163, 0.1551, 0.6465], ["Dy", 0.6358, 0.6479, 0.9345], ["O", 0.2304, 0.291, 0.7879], ["O", 0.8958, 0.302, 0.8501], ["O", 0.6741, 0.2286, 0.8005], ["O", 0.4994, 0.9982, 0.6475], ["Hf", 0.0869, 0.4447, 0.7449], ["O", 0.8639, 0.5612, 0.8376], ["Dy", 0.6622, 0.4338, 0.8054], ["Dy", 0.0426, 0.7127, 0.8008], ["O", 0.5358, 0.5481, 0.8882], ["O", 0.1544, 0.324, 0.9647], ["O", 0.1683, 0.341, 0.6467], ["Dy", 0.6622, 0.2004, 0.8599], ["O", 0.1305, 0.3003, 0.7236], ["Hf", 0.6677, 0.0025, 0.6757], ["Dy", 0.0165, 0.8567, 0.6756], ["O", 0.6703, 0.8447, 0.6466], ["Dy", 0.3449, 0.3397, 0.8731], ["Dy", 0.1426, 0.1548, 0.9344], ["Hf", 0.1341, 0.0897, 0.8068], ["O", 0.0786, 0.9793, 0.7676], ["O", 0.6511, 0.3256, 0.9624], ["O", 0.8356, 0.6614, 0.6488], ["O", 0.8625, 0.6896, 0.707], ["Dy", 0.2664, 0.9664, 0.8604], ["O", 0.2322, 0.837, 0.7695], ["O", 0.7103, 0.4204, 0.7282], ["O", 0.5369, 0.9784, 0.759], ["O", 0.9112, 0.0578, 0.7989], ["O", 0.0418, 0.4885, 0.7887], ["O", 0.7604, 0.7951, 0.8594], ["O", 0.3526, 0.6586, 0.6463], ["Dy", 0.9321, 0.0474, 0.7445], ["O", 0.3202, 0.1675, 0.9638], ["O", 0.3054, 0.0599, 0.8155], ["O", 0.8346, 0.1558, 0.6483], ["Dy", 0.2024, 0.5076, 0.9363], ["O", 0.9991, 0.0067, 0.6464], ["Hf", 0.7191, 0.5691, 0.8669], ["Dy", 0.5183, 0.7253, 0.8633], ["Dy", 0.0139, 0.7209, 0.9308], ["O", 0.3442, 0.6712, 0.964], ["O", 0.5185, 0.0024, 0.9623], ["Dy", 0.2161, 0.692, 0.6763], ["O", 0.4887, 0.4945, 0.9632], ["O", 0.6541, 0.324, 0.6494], ["O", 0.0616, 0.5546, 0.9048], ["O", 0.8208, 0.64, 0.7809], ["O", 0.6707, 0.1795, 0.9083], ["O", 0.3422, 0.145, 0.8969], ["O", 0.9962, 0.879, 0.8256], ["Dy", 0.442, 0.1268, 0.6777], ["Dy", 0.4705, 0.1427, 0.9364], ["O", 0.0886, 0.0281, 0.7106], ["Dy", 0.8293, 0.3731, 0.9332], ["Dy", 0.7668, 0.8032, 0.8043], ["O", 0.1392, 0.1344, 0.8525]]}, "definitions": "The barrier for holes is the channel's valence edge less the insulator's, and that for electrons is the insulator's conduction edge less the channel's. By our own rule, the glass's valence edge passes over one filled level for every 20 anions, which in oxides usually puts it 0.2 to 0.7 eV under the highest, and with nitrogen can put it further. Its conduction edge passes over up to as many empty levels that are spread over fewer than ten atoms.", "notes_on_the_results": {"caveats": ["Half or more of this design's stacks partly crystallised, so its mean barriers aren't those of a wholly amorphous insulator."]}, "run_times": ["r²SCAN and HSE06 on the channel's crystal in our DFT code (8 atoms): 8 s on 16 vCPUs (Intel Xeon).", "melt, quench and vibrations of the glass with PET-MAD, 6 runs (104 atoms): 1,430 to 1,929 s each on 4 vCPUs (AMD EPYC).", "r²SCAN relaxation of the glass in our DFT code, 6 runs (104 atoms): 166 to 786 s each on 16 vCPUs (AMD EPYC, Intel Xeon).", "levels of the glass in our DFT code, once with HSE06 and twice with dielectric-dependent PBE0, 6 runs (104 atoms): 301 to 602 s each on 16 vCPUs (AMD EPYC, Intel Xeon).", "melt and quench of the insulator on the channel with PET-MAD, 10 runs (271 atoms): 616 to 1,399 s each on 16 vCPUs (AMD EPYC, Intel Xeon).", "r²SCAN relaxation of the stack in our DFT code, 10 runs (367 atoms): 161 to 451 s each on 16 vCPUs (AMD EPYC)."]}